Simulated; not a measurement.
{"film": "amorphous InGaZnO₄ of low density (5.24 g/cm³)", "defect": "one added H", "method": "Plane-wave PAW DFT in VASP 6.6.1, with the potentials In_d, Ga_d_GW, Zn, O and H, at 450 eV, in a periodic amorphous cell of about 72 metal atoms, made self-consistent at the one k-point (¼, ¼, ¼). Each run begins with a rough one in PBEsol, which in a charged cell gives a BRMIX warning, as it starts from neutral atoms. Every run is a single point at a structure that r²SCAN relaxed in our DFT code, in a cell that a learned potential had quenched. A defect's structure is a minimum from a search about one site. It needn't be the lowest there, nor its charge the stable one. The cell has one defect for about 100 O, and a uniform background cancels any charge. Its O are matched to the perfect film's by the least movement, which also names any vacant site, and a distance from the defect is from the nearest of that site and its H. r²SCAN and LAK are meta-GGAs, and HSE06 is a screened hybrid. A quadrupole coupling, as NMR sees it, is C_Q = eQV_zz/h, where V_zz is the largest principal value in size of the electric field gradient at the nucleus, with the atoms at rest and no spin. η is that tensor's asymmetry, from 0 to 1, and near 1 the sign of C_Q means little. Q is 2.85783 for ²H, −25.58 for ¹⁷O, 772 for ¹¹⁵In, 107 for ⁷¹Ga and 122 for ⁶⁷Zn, in mb (Pyykkö, Mol. Phys. 116, 1328, 2018), the last good to 8%. The cores are frozen, so their polarisation is left out. The atoms described are any H, any hydroxyl's O, the nearest metal to any H on metal and, where electrons are trapped, the nearby metal or pair of metals whose spheres gain most s electrons in r²SCAN. Beside an H, those must also match the metals that hold the electrons in our DFT code. If that leaves no O or no metal, the most changed one is added, which is that within 4 Å whose 1s level the defect moves most, up or down. In, Ga and Zn count as bonded to O within 2.65, 2.35 and 2.5 Å, and to H within 2.45, 2.2 and 2.25, and H to O within 1.3.", "film's_making": "The film is modelled by 8 cubic, periodic and stoichiometric cells of 168 atoms, with no surface and no hydrogen of their own. A learned potential cooled each from a melt, at 10 K/ps from 1,900 to 700 K, in a swollen box that it then released, which left it less dense, with wider voids. r²SCAN relaxed the cells to zero pressure, though a cube keeps a shear stress of about 1 GPa, and aged them: it put a vacancy (neutral, and +2) or a proton at each O, or a hydride beside each metal atom, relaxed, undid that and relaxed again, and kept any form that was over 0.04 eV lower with no O–O or metal–metal bond. A wider search can still find lower ones. A sputtered or ALD film isn't made so, and its structure may differ.", "known_errors": "Against PySCF's r²SCAN with all electrons in 11 small molecules, the gradients at In, Ga and Zn were on average 10 to 12% too small with the usual potentials, and 2 to 4% with semicore ones, which free the next s and p shells. With either they were about 4% too small at O, and 3% too large at H. In four cells of amorphous InGaZnO₄, semicore potentials raised In's by 10%, Ga's by 9% and Zn's by 4%. No value here is corrected for that. In five defects' cells with the usual potentials, a cutoff of 600 eV or four k-points moved an element's in r²SCAN by under 1% on average. No larger cell was tried, and no second code has repeated a film.", "lab_check": "Against seven measured couplings of Zn, Ga and O in crystalline oxides and hydroxides, r²SCAN's median miss was 20%, which misses our bar of 15%, LAK's 20% and HSE06's 18%. r²SCAN's were 20 to 26% too small at three Ga, 43% at the one Zn, and up to 17% too large at three O. With semicore potentials, which we tried afterwards, its median miss was 18%. We found none at In or H, or in a film.", "series": "Quadrupole couplings: added H atoms in amorphous InGaZnO₄ of low density (5.24 g/cm³)", "cell": {"name": "cell 2, site 101", "atoms_with_no_defect": "In24 Ga24 Zn24 O96", "side_Å": 13.11, "film's_density_g/cm³": 5.24}, "charge": "−1", "hydrogen_is": "a hydroxyl", "atoms_within_4_Å_of_the_defect_or_described_below,_by_their_numbers_in_this_cell,_xyz_in_Å": "H 168: 0.00 0.00 0.00; O 73: 0.62 0.75 -0.08; O 114: -1.30 -1.19 -0.42; Zn 48: 1.60 0.71 -1.78; In 13: -0.37 2.61 0.31; In 18: -0.19 -2.13 -1.89; O 78: 1.66 -1.33 -2.00; Zn 56: -2.77 -0.26 -1.24; O 101: -2.60 1.58 -0.46; O 134: -1.04 2.11 2.21; In 6: -2.36 -2.10 1.18; O 164: 0.73 2.97 -1.45; In 20: 3.54 -1.30 0.17; O 85: 0.60 0.99 -3.60; O 108: -2.20 -0.93 3.08; O 123: -0.91 -3.70 0.98", "about_this_form": ["This form is a minimum in r²SCAN, but not in HSE06. Relaxing it in HSE06 in our DFT code led to another structure, with a move of 0.6 Å. All values here, HSE06's included, are at r²SCAN's structure.", "In r²SCAN this form's highest filled level lies over the conduction edge or within 0.3 eV of it, so in a larger cell the band may take its electrons.", "Its H is bonded as at charge +1, and metals nearby trap the two further electrons. Except in Ga-rich films with no In, such forms nearly always lie over their site's form at +1 in HSE06, even with the Fermi level at the conduction edge."], "nuclei": [{"nucleus": "²H of atom 168", "is": "a hydroxyl's H", "neighbours_(and_how_many_O_each_metal_has)": "nearest O at 0.978 and 1.82 Å; its O has Zn at 1.97 Å (5 O), In at 2.14 Å (6 O)", "C_Q_MHz": {"r²SCAN": 0.252, "LAK": 0.252, "HSE06": 0.254}, "η": {"r²SCAN": 0.08, "LAK": 0.09, "HSE06": 0.08}}, {"nucleus": "¹⁷O of atom 73", "is": "a hydroxyl's O", "neighbours_(and_how_many_O_each_metal_has)": "Zn at 1.97 Å (5 O), In at 2.14 Å (6 O); H at 0.978 Å", "from_the_defect_Å": 0.98, "in_the_perfect_film": "Zn at 1.97 Å (5 O), In at 2.04 Å (4 O), In at 2.16 Å (5 O)", "moved_from_there_Å": 2.32, "in_the_perfect_film_in_r²SCAN": {"C_Q_MHz": -5.97, "η": 0.8}, "C_Q_MHz": {"r²SCAN": 5.5, "LAK": -5.48, "HSE06": 5.68}, "η": {"r²SCAN": 0.93, "LAK": 0.95, "HSE06": 0.91}}, {"nucleus": "¹¹⁵In of atom 20", "is": "a metal with a share of the trapped electrons", "neighbours": "O at 2.13, 2.29 and 2.50 Å; nearest metal Zn at 3.02 Å", "from_the_defect_Å": 3.78, "in_the_perfect_film": "O at 2.04, 2.05, 2.16 and 2.28 Å; nearest metal Zn at 3.01 Å", "moved_from_there_Å": 0.25, "s_electrons_gained_in_r²SCAN": 0.27, "in_the_perfect_film_in_r²SCAN": {"C_Q_MHz": -425, "η": 0.48}, "C_Q_MHz": {"r²SCAN": -365, "LAK": -359, "HSE06": -393}, "η": {"r²SCAN": 0.55, "LAK": 0.55, "HSE06": 0.51}}], "other_atoms_within_4_Å": {"columns": "the atom (and its neighbours), its distance from the defect in Å, C_Q in MHz in the perfect film in r²SCAN, the same here in r²SCAN, LAK and HSE06, and η here in r²SCAN", "rows": ["O 114 (In2Zn) 1.82 4.07 3.70 3.51 3.83 0.83", "Zn 48 (5 O) 2.50 18.7 -18.4 -18.6 -18.9 0.86", "In 13 (6 O, was 5 O) 2.65 -319 335 332 353 0.53", "In 18 (4 O) 2.85 221 -206 -203 -224 0.99", "O 78 (In2Zn) 2.92 4.15 4.76 4.43 5.12 0.66", "Zn 56 (4 O) 3.04 31.1 32.5 33.0 33.1 0.79", "O 101 (InGa2Zn) 3.07 -2.66 2.95 2.84 -3.01 0.96", "O 134 (InGaZn) 3.23 -3.78 -2.32 -2.11 -2.47 0.63", "In 6 (6 O) 3.37 231 236 232 248 0.44", "O 164 (In2Zn2) 3.39 -3.54 -2.80 -2.59 -3.04 0.98", "O 85 (In2Zn2) 3.78 2.16 -1.93 -1.82 -2.03 0.93", "O 108 (In2Ga) 3.89 6.34 6.36 5.97 6.62 0.21", "O 123 (In3Ga, was In3) 3.94 1.96 1.93 1.70 2.04 0.63"]}, "run_times": ["r²SCAN ground state, with core levels and field gradients, in VASP, 2 runs (168 to 169 atoms): 488 to 1,088 s each on 16 vCPUs (AMD EPYC).", "LAK ground state, with core levels and field gradients, in VASP (169 atoms): 514 s on 16 vCPUs (AMD EPYC).", "HSE06 ground state, with core levels and field gradients, in VASP (169 atoms): 3,365 s on 16 vCPUs (Intel Xeon)."]}